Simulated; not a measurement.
{"formula": "VO2", "space_group": "I4/m", "property": "relaxed structure and formation energy", "method": {"name": "r²SCAN+U (U = 1 eV on V)", "program": "dft", "known_error": "On oxides and halides with a U in our tests, it missed measured formation enthalpies by 0.03 eV per atom and volumes by 1% on average. Its competing phases and elements may have used any of our builds. Put on one zero, their energies agreed within 0.13 meV per atom in nine of ten, but about one magnetic run in fifty ended in another state."}, "notes": ["A learned potential took the relaxation's first steps, and DFT finished it. No distortion of lower symmetry was looked for, except any that an order of spins or orbitals brings, so the crystal may be unstable against one.", "The hull is built from a list of measured and predicted phases of these elements, in the same method. Most of those were relaxed by a learned potential and then loosely by DFT, which in a few left the potential's cell as it was.", "The energies of the metals with a U, and of O₂, F₂ and Cl₂, each have a shift that is fitted to measured formation enthalpies.", "A label such as O1 counts that element's sites, in the structure's order.", "The formation energy is relative to V's fitted energy and O₂'s fitted energy.", "In our tests on six oxides and oxyhalides of Ti or V with one d electron, the gap in r²SCAN with a U was 0.1 to 0.7 eV too narrow in three, but about 0.8 too wide in the three whose measured gaps are only 0.1 to 0.2 eV.", "r²SCAN+U can choose the wrong magnetic order, or give one to a crystal that really has none.", "A U can give moments to a compound with one d electron that really has none, as it does the metal SrVO₃, and VO₂, whose ions really pair."], "caution": "Some of these results are doubtful; see the notes after them.", "values": {"formation_energy_eV_per_atom": -2.405, "energy_above_hull_meV_per_atom": 60, "band_gap_eV": 0.8, "gap_is_direct": false, "least_direct_gap_eV": 1.06, "density_g_per_cm3": 3.82, "volume_Å3_per_atom": 12.03, "magnetic_order": "ferromagnetic", "kind_of_order_is_decided_in_this_method": true, "net_moment_μB_per_formula_unit": 1.0, "dimensions_of_bonding": 3, "is_polar": false, "nearest_neighbours_Å": {"V–O": 1.77}, "neighbours": {"V": "6 O at 1.77 to 2.05 Å [VO₆ octahedron, uneven bonds, angles 80 to 103°]", "O1": "3 V (1 at 1.77 and 2 at 2.05 Å)", "O2": "3 V (2 at 1.92 and 1 at 1.95 Å)"}, "shortest_distances_of_other_pairs_Å": {"V–V": 2.92}, "lowest_mixture_of_other_formulas": [{"formula": "V8O15", "space_group": "P-1", "share_of_atoms": 0.548, "formation_energy_eV_per_atom": -2.483, "structure_is_from": "the Materials Project"}, {"formula": "V6O13", "space_group": "C2/m", "share_of_atoms": 0.452, "formation_energy_eV_per_atom": -2.405, "structure_is_from": "the Materials Project"}], "energy_above_that_mixture_meV_per_atom": 42}, "measured": ["Measured on VO2 (P21/c): band gap 0.6 eV.", "Measured on VO2 (phase not stated): band gap 0.6 eV (insulating phase).", "Measured on VO2 (P21/c): band gap 0.7 eV (300 K).", "Measured on VO2 (P21/c): density 4.654 g/cm³.", "Measured on VO2 (P21/c): density 4.65 g/cm³ (specific gravity).", "Measured on VO2 (monoclinic, P21/c): density 4.65 g/cm³ (X-ray density).", "Measured on VO2 (II): formation enthalpy -721 kJ/mol (298 K).", "Measured on VO2 (P21/c): formation enthalpy -714.1 kJ/mol, or -2.467 eV/atom (298 K).", "Measured on VO2 (P21/c): formation enthalpy -2.46 eV/atom (298 K).", "Measured on VO2 (P21/c): volume 9.79 Å³/atom (diffraction).", "Measured on VO2 (P21/c): volume 9.84 Å³/atom (diffraction)."], "structure": {"cell": {"a": 9.791, "c": 3.011}, "sites": [["V", "8h", 0.1509, 0.3306, 0], ["O", "8h", 0.1591, 0.7923, 0], ["O", "8h", 0.1665, 0.5294, 0]], "relaxed_in": "r²SCAN+U (U = 1 eV on V)", "before_relaxation": {"source": "a calculated one from the Alexandria database", "space_group": "I4/m", "cell": {"a": 9.957, "c": 3.06}, "sites": [["V", "8h", 0.1568, 0.3368, 0], ["O", "8h", 0.1586, 0.7928, 0], ["O", "8h", 0.1656, 0.5324, 0]]}}, "notes_on_the_results": {"notes": ["Through its 6 O, V shares edges with 4 V, and corners with 4 V (V–O–V 128°).", "The crystal lies 60 meV per atom above another structure of this formula, one from our own calculations in space group P2_1/c. That structure has a formation energy of −2.465 eV per atom and 9.8 Å³ per atom, and is listed with 12 atoms in its primitive cell. On its own mesh of k-points, that structure's gap is 0.6 eV in r²SCAN+U (a full calculation may find another magnetic order, and a gap that differs by about 1 eV).", "Another structure of this formula, a measured one (COD 3000344) in space group P2_1/c, lies 51 meV per atom below the crystal.", "The gap depends on the magnetic order: on the k-points of the final runs in r²SCAN+U, an order with opposed spins at +7.9 meV per V has a gap about 0.4 eV wider than the given order's.", "Occupations of the d shells' natural orbitals, out of 1 for each spin, with U = 1 eV on V: V, majority 0.97, 0.38, 0.29, 0.27, 0.22 and minority 0.31, 0.27, 0.19, 0.17, 0.09.", "The electrons with a U may settle in several states, and this is the lowest that a search found in this cell.", "The band gap is indirect, from a point near k = (1, 0, 0.23) to the zone-boundary point k = (1, 0, 0). Both edges of the gap belong to the majority spin. The least direct gap within one spin lies at a point near k = (1, 0, 0.23). Here k is in the reciprocal axes of the conventional cell."]}, "run_times": {"relaxation_and_ground_state": ["The learned potential PET-OMat, first guess at the structure, which DFT may not use (12 atoms): 10 s on 4 vCPUs (Intel Xeon).", "r²SCAN+U single point, 10 runs (12 atoms): from 7 s (81 k-points, spin-polarised) to 15 s (135 k-points, spin-polarised, light settings) on 4 vCPUs (AMD EPYC), summing to 1.8 min.", "r²SCAN+U single point, 11 runs (spin-polarised): from 7 s (24 atoms, 80 k-points, light settings) to 77 s (48 atoms, 80 k-points) on 16 vCPUs (AMD EPYC), summing to 3.6 min.", "r²SCAN+U search for the lowest filling of the orbitals, 2 runs (12 atoms, 24 k-points, spin-polarised, light settings): 10 to 17 s each on 4 vCPUs (AMD EPYC).", "r²SCAN+U relaxation, 2 runs (spin-polarised): 15 s (12 atoms, 135 k-points, 8 steps) and 46 s (48 atoms, 18 k-points, 5 steps) on 16 vCPUs (AMD EPYC).", "r²SCAN+U single point with band energies, 2 runs (12 atoms, 320 k-points, spin-polarised): 8 s (bands at 10 k-points) and 13 s (bands at 115 k-points) on 16 vCPUs (AMD EPYC).", "Together these used 89 vCPU-minutes."]}}